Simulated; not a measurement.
{"conductor": "Ru (hcp)", "grain_boundary": "asymmetric 86° boundary (8 -9 1 5)/(4 -3 -1 -15)", "guest": "C", "series": ["One C atom in each repeat of the asymmetric 86° boundary (8 -9 1 5)/(4 -3 -1 -15) of Ru (hcp)"], "method_of_the_energies": "Plane-wave PAW DFT in our DFT code, at 0 K, without vibrations or spin–orbit coupling. The periodic cell has 234 atoms, and two boundaries about 15 Å apart, which an inversion makes alike. r²SCAN relaxed its atoms (to 0.015 eV/Å, on a coarser mesh, and without the program's test for saddles) and its third vector. The energies are single points on a mesh of 20 k-points in the whole zone, in a single layer along the normal, with a Gaussian smearing of 0.15 eV extrapolated to none, and with the search for lower electronic states on. Those in PBEsol and RPBE are on r²SCAN's structures, scaled evenly to each method's own bulk volume. The plane waves fade out smoothly around 540 eV in r²SCAN, 510 eV in PBEsol and 510 eV in RPBE. The segregation energy is the cost of moving the guest to the boundary from the perfect crystal, so a negative one favours the boundary. In the perfect crystal the guest has the lowest of 3 forms that r²SCAN relaxed, in holes that a learned potential proposed or in an atom's place. That cell is fixed, and has 144 sites and 66 k-points. Any of the host's atoms that are gained or lost count at the bulk's energy. The clean boundary has the same cutoffs and k-points.", "method_of_the_resistance": "Landauer transmission at zero bias between two semi-infinite perfect crystals, from plane-wave PAW DFT in our DFT code, in r²SCAN, PBEsol and LAK (the meta-GGA of Lebeda, Aschebrock and Kümmel), all on one structure. The junction's potential comes from a slab of 350 atoms, with about 15 Å or more of each crystal, k-points that span 38 Å or more, a Gaussian smearing of 0.1 eV and no search for lower electronic states. Each crystal's potential comes from a bulk run of its own. The plane waves fade out smoothly around 540 eV in r²SCAN, 510 eV in PBEsol and 570 eV in LAK. The conductance per area, G, is averaged over the electrons' energies at 300 K, with the atoms at rest, and is summed over 52 inequivalent k-points in r²SCAN, on a fixed mesh of 10×10. With G₁ and G₂ the perfect crystals' ballistic conductances, the specific resistance is 1/G − (1/G₁ + 1/G₂)/2, a formula that takes the arriving electrons' directions to be randomised. 1 fΩ m² is 10⁻¹⁵ Ω m². The junction is one boundary of the periodic cell, cut midway to the next on each side, and not relaxed again. The program's second, refined self-consistent run was left out.", "structure_found_by": "The clean boundary is the lowest that r²SCAN relaxed after a search on learned potentials. The learned potential PET-MAD relaxed one C atom in each of 161 of the boundary's holes, which gave 84 unlike sites that lie within 4 Å of its plane and beside a disturbed atom. This series takes that potential's three lowest, and others spread evenly over its ranks. This one was number 3 from the lowest, and r²SCAN relaxed it, with no annealing. The guests repeat with the cell.", "tests": "For three lone O and C atoms at such boundaries in Ru and Cu, finer meshes at the boundary changed the segregation energy by at most 0.025 eV (2.5%). A finer sum over k-points, with 15 Å of each crystal in place of 11, changed the added resistance by at most 3% of itself. Thicker grains weren't tested with a guest. Without one, grains about 1.7 times as thick changed the resistance by 7% in MoSi2, by 4% in Cu and by under 2% in seven other conductors. On 15 ordered grain boundaries in 11 conductors, 25 Å of each crystal in the slab changed the resistance by at most 0.5%. As a second code, SIESTA with TBtrans repeated 21 of our smaller general boundaries and faults in PBEsol, on the same structures and by the same formula. Of those, 9 had guests, and all were drawn at random. Our DFT code's whole resistance differed from SIESTA's by a median 0.9%, and by at most 19%.", "lab_check": "We found no usable measurement of what a known amount of an impurity adds to a boundary's resistance. On elemental metals' clean boundaries this method missed its lab check, as in earlier studies, since real polycrystals resisted up to several times as much. These energies haven't been compared with measurements.", "geometry": {"chosen": "At random, from the boundaries with unlike planes on the two sides that fit a small periodic cell, are turned by over 15° and lie over 10° from a symmetric one. It stands for a general boundary, but isn't a draw from a real film's.", "lower grain": {"plane": "(8 -9 1 5)", "along_x": "[0 -1 1 -2]"}, "upper grain": {"plane": "(4 -3 -1 -15)", "along_x": "[-2 -5 7 0]"}, "disorientation_deg": 86, "that_smallest_equivalent_rotation's_axis_from_the_boundary's_normal_deg": 52, "largest_strain_of_either_grain_in_the_plane_percent": 0.14, "r²SCAN_lattice_constants_A": [2.704, 2.704, 4.262]}, "guests_per_nm2": 0.97, "segregation_energy_eV": {"r²SCAN": -1.37, "PBEsol": -1.5, "RPBE": -1.19}, "resistance": {"r²SCAN": {"specific_resistance_fOhm_m2": 0.807, "conductance_per_fOhm_m2": 0.7061, "perfect_crystal's_ballistic_conductance_per_fOhm_m2": {"lower grain": 1.53, "upper grain": 1.76}, "percent_of_channels_reflected": {"lower grain": 54.0, "upper grain": 59.9}, "percent_that_must_reflect_for_want_of_a_channel_at_the_same_wavevector_of_this_cell": {"lower grain": 0.0, "upper grain": 13.0}, "change_in_the_resistance_on_every_other_k_point_percent": 0.7}, "PBEsol": {"specific_resistance_fOhm_m2": 0.808, "conductance_per_fOhm_m2": 0.7037, "perfect_crystal's_ballistic_conductance_per_fOhm_m2": {"lower grain": 1.53, "upper grain": 1.75}, "percent_of_channels_reflected": {"lower grain": 53.9, "upper grain": 59.9}, "percent_that_must_reflect_for_want_of_a_channel_at_the_same_wavevector_of_this_cell": {"lower grain": 0.0, "upper grain": 13.0}, "change_in_the_resistance_on_every_other_k_point_percent": 0.5}, "LAK": {"specific_resistance_fOhm_m2": 0.814, "conductance_per_fOhm_m2": 0.7033, "perfect_crystal's_ballistic_conductance_per_fOhm_m2": {"lower grain": 1.54, "upper grain": 1.77}, "percent_of_channels_reflected": {"lower grain": 54.2, "upper grain": 60.2}, "percent_that_must_reflect_for_want_of_a_channel_at_the_same_wavevector_of_this_cell": {"lower grain": 0.0, "upper grain": 13.0}, "change_in_the_resistance_on_every_other_k_point_percent": 0.7}}, "its_range_across_methods_as_percent_of_their_mean": 0.9, "resistivity_that_one_such_boundary_across_a_line_every_10_nm_would_add_uOhm_cm": {"r²SCAN": 8.07, "PBEsol": 8.08, "LAK": 8.14}, "the_clean_boundary": {"r²SCAN_energy_J_m2": 2.27, "specific_resistance_fOhm_m2": {"r²SCAN": 0.814, "PBEsol": 0.816, "LAK": 0.822}}, "added_resistance": {"fOhm_m2": {"r²SCAN": -0.007, "PBEsol": -0.007, "LAK": -0.008}, "as_percent_of_the_clean": {"r²SCAN": -0.9, "PBEsol": -0.9, "LAK": -1.0}, "agreement": "It's within our margin of 1.5% in every method.", "fOhm_m2_on_every_other_k_point": {"r²SCAN": -0.008, "PBEsol": -0.008, "LAK": -0.009}}, "the_boundary": {"about": "In r²SCAN, against the perfect crystal with as many atoms. An atom is disturbed if its dozen or so nearest neighbours lie, as a root mean square, over 0.26 Å from their places on either side. Those counts, the distances and the holes are of the host's atoms alone. A guest's neighbours reach to 1.25 times its shortest bond to another element, allowing for the atoms' sizes.", "guests": [{"height_over_the_boundary's_plane_A": 0.4, "neighbours_A": [["Ru", 2.07], ["Ru", 2.08], ["Ru", 2.11], ["Ru", 2.15], ["Ru", 2.21], ["Ru", 2.32]], "Voronoi_volume_A3": 9.9, "Bader_charge_e": -0.82}], "the_guest_in_the_bulk": {"sort": "an added atom", "neighbours_A": [["Ru", 2.0], ["Ru", 2.0], ["Ru", 2.0], ["Ru", 2.0], ["Ru", 2.0], ["Ru", 2.0]], "Voronoi_volume_A3": 8.0, "Bader_charge_e": -0.9}, "farthest_that_a_host_atom_moved_A": 0.15, "with_the_guests": {"repeat's_area_A2": 103.6, "excess_volume_A3_per_A2": 0.35, "disturbed_atoms_per_nm2": 39.6, "thickness_of_their_layer_A": 6.7, "change_in_pairs_within_3.24_A_per_nm2": {"Ru–Ru": -19.3}, "shortest_distances_A": {"Ru–Ru": {"here": 2.37, "in_the_bulk": 2.64}}, "roomiest_hole's_distance_to_its_atoms_A": {"here": 2.12, "in_the_bulk": 1.89}}, "clean": {"repeat's_area_A2": 103.6, "excess_volume_A3_per_A2": 0.33, "disturbed_atoms_per_nm2": 38.6, "thickness_of_their_layer_A": 6.7, "change_in_pairs_within_3.24_A_per_nm2": {"Ru–Ru": -19.3}, "shortest_distances_A": {"Ru–Ru": {"here": 2.38, "in_the_bulk": 2.64}}, "roomiest_hole's_distance_to_its_atoms_A": {"here": 2.19, "in_the_bulk": 1.89}}}, "structure": {"repeat_in_the_plane_A": [[9.7382, 0.0, 0.0], [0.3638, 10.6345, 0.0]], "lower_crystal": {"fills_the_heights_below_A": -0.13, "vectors_A": [[9.7382, 0.0, 0.0], [0.3638, 10.6345, 0.0], [1.1266, -2.4437, 0.2608]], "atoms_A": [["Ru", 5.617, 1.09, -0.022], ["Ru", 4.123, 0.629, 2.108]]}, "atoms_between_A": [["Ru", 5.618, 1.089, -0.023], ["Ru", 4.484, 9.546, 0.023], ["Ru", 7.105, 9.277, 0.233], ["Ru", 5.613, 7.103, 0.286], ["Ru", 8.231, 6.834, 0.5], ["Ru", 6.732, 4.658, 0.548], ["Ru", 9.356, 4.39, 0.764], ["Ru", 7.857, 2.215, 0.806], ["Ru", 0.749, 1.952, 1.023], ["Ru", 9.348, 10.405, 1.062], ["Ru", 2.239, 10.138, 1.29], ["Ru", 0.742, 7.959, 1.314], ["Ru", 3.367, 7.7, 1.539], ["Ru", 1.874, 5.52, 1.583], ["Ru", 4.499, 5.254, 1.815], ["Ru", 3.001, 3.077, 1.851], ["Ru", 5.614, 2.808, 2.061], ["Ru", 4.127, 0.627, 2.115], ["Ru", 6.734, 0.366, 2.317], ["Ru", 5.617, 8.828, 2.372], ["Ru", 8.232, 8.55, 2.581], ["Ru", 6.751, 6.375, 2.634], ["Ru", 9.366, 6.11, 2.828], ["Ru", 7.877, 3.925, 2.908], ["Ru", 0.768, 3.674, 3.108], ["Ru", 8.986, 1.49, 3.138], ["Ru", 1.891, 1.225, 3.344], ["Ru", 0.755, 9.683, 3.427], ["Ru", 3.381, 9.414, 3.631], ["Ru", 1.866, 7.257, 3.667], ["Ru", 4.501, 6.98, 3.858], ["Ru", 2.983, 4.802, 3.954], ["Ru", 5.618, 4.522, 4.155], ["Ru", 4.094, 2.327, 4.217], ["Ru", 6.713, 2.064, 4.415], ["Ru", 5.566, 10.52, 4.509], ["Ru", 8.199, 10.288, 4.642], ["Ru", 6.736, 8.101, 4.752], ["Ru", 9.369, 7.82, 4.925], ["Ru", 7.89, 5.647, 4.977], ["Ru", 0.769, 5.415, 5.204], ["Ru", 9.017, 3.252, 5.229], ["Ru", 0.38, 0.78, 5.377], ["Ru", 1.876, 2.939, 5.515], ["Ru", 1.909, 8.982, 5.761], ["Ru", 2.969, 0.517, 5.808], ["Ru", 3.026, 6.549, 5.949], ["Ru", 4.525, 8.697, 6.087], ["Ru", 5.617, 6.259, 6.177], ["Ru", 4.157, 4.03, 6.259], ["Ru", 6.804, 3.737, 6.478], ["Ru", 7.894, 1.363, 6.619], ["Ru", 5.25, 1.6, 6.653], ["Ru", 9.321, 9.539, 6.842], ["Ru", 6.714, 9.864, 6.875], ["Ru", 7.876, 7.354, 7.075], ["Ru", 0.847, 7.168, 7.268], ["Ru", 9.044, 4.971, 7.353], ["Ru", 1.897, 4.671, 7.474], ["Ru", 0.439, 1.221, 7.839], ["Ru", 2.911, 2.242, 7.915], ["Ru", 4.066, 5.802, 8.164], ["Ru", 4.019, 10.176, 8.183], ["Ru", 6.666, 5.414, 8.39], ["Ru", 1.407, 9.55, 8.545], ["Ru", 5.702, 8.099, 8.581], ["Ru", 5.235, 3.379, 8.609], ["Ru", 6.768, 1.036, 8.835], ["Ru", 8.08, 3.124, 8.877], ["Ru", 8.191, 9.075, 9.002], ["C", 3.313, 4.031, 9.04], ["Ru", 0.819, 3.201, 9.227], ["Ru", 3.134, 7.889, 9.305], ["Ru", 0.445, 7.325, 9.691], ["Ru", 4.55, 1.338, 9.925], ["Ru", 7.695, 6.797, 10.019], ["Ru", 2.002, 0.854, 10.038], ["Ru", 9.108, 0.316, 10.284], ["Ru", 2.366, 5.386, 10.284], ["Ru", 5.065, 6.086, 10.379], ["Ru", 9.426, 4.984, 10.619], ["Ru", 6.806, 10.261, 10.766], ["Ru", 4.231, 9.643, 10.857], ["Ru", 6.837, 4.235, 10.873], ["Ru", 1.609, 9.131, 11.096], ["Ru", 4.221, 3.676, 11.145], ["Ru", 8.766, 8.607, 11.489], ["Ru", 1.651, 3.096, 11.518], ["Ru", 8.704, 2.547, 11.618], ["Ru", 6.107, 7.95, 11.693], ["Ru", 3.44, 7.332, 11.906], ["Ru", 6.119, 1.932, 11.953], ["Ru", 0.86, 6.735, 12.197], ["Ru", 3.466, 1.283, 12.222], ["Ru", 0.847, 0.726, 12.453], ["Ru", 7.965, 6.128, 12.474], ["Ru", 7.982, 0.162, 12.741], ["Ru", 5.341, 5.507, 12.793], ["Ru", 2.732, 4.939, 12.93], ["Ru", 5.679, 10.145, 13.05], ["Ru", 9.837, 4.348, 13.176], ["Ru", 3.093, 9.576, 13.258], ["Ru", 7.228, 3.745, 13.454], ["Ru", 0.492, 8.979, 13.571], ["Ru", 4.601, 3.144, 13.722], ["Ru", 7.595, 8.376, 13.808], ["Ru", 1.979, 2.549, 14.041], ["Ru", 4.964, 7.77, 14.06], ["Ru", 9.103, 1.981, 14.278], ["Ru", 2.349, 7.17, 14.3], ["Ru", 6.478, 1.374, 14.511], ["Ru", 9.473, 6.581, 14.546], ["Ru", 3.844, 0.781, 14.815], ["Ru", 6.846, 5.99, 14.834], ["Ru", 1.226, 0.19, 15.043], ["Ru", 4.212, 5.386, 15.118], ["Ru", 8.719, 10.227, 15.323], ["Ru", 1.601, 4.806, 15.335]], "upper_crystal": {"fills_the_heights_above_A": 15.466, "vectors_A": [[-9.7382, 0.0, 0.0], [-0.3638, -10.6345, 0.0], [-2.6212, -0.5951, 0.2604]], "atoms_A": [["Ru", 1.603, 4.804, 15.357], ["Ru", 1.979, 2.562, 14.012]]}}, "run_times": ["relaxations of the guest in the boundary's holes, on the learned potential PET-MAD (234 atoms): 851 s on 32 vCPUs (AMD EPYC).", "r²SCAN relaxation of the boundary with its guest, in our DFT code (234 atoms): 26 s on one H200.", "r²SCAN single points of the grains' perfect crystals, in our DFT code, 2 runs (2 atoms): 8 to 21 s each on one H200.", "r²SCAN relaxation of the clean boundary, in our DFT code (232 atoms): 12 s on one H200.", "relaxations of the guest in the perfect crystal's holes, on the learned potential PET-MAD (145 atoms): 63 s on 16 vCPUs (Intel Xeon).", "r²SCAN relaxation of the guest in the perfect crystal, in our DFT code, 3 runs (144 to 145 atoms): 190 to 307 s each on 16 vCPUs (AMD EPYC).", "r²SCAN single point of the perfect supercell, in our DFT code (144 atoms): 56 s on 16 vCPUs (AMD EPYC).", "r²SCAN single point of the guest in the perfect crystal, in our DFT code (145 atoms): 96 s on one H200.", "r²SCAN single point of the perfect supercell, in our DFT code (144 atoms): 72 s on one H200.", "PBEsol relaxation of the bulk, in our DFT code (2 atoms): 8 s on 16 vCPUs (AMD EPYC).", "PBEsol single point of the guest in the perfect crystal, in our DFT code (145 atoms): 54 s on one H200.", "PBEsol single point of the perfect supercell, in our DFT code (144 atoms): 40 s on one H200.", "RPBE relaxation of the bulk, in our DFT code (2 atoms): 9 s on 16 vCPUs (AMD EPYC).", "RPBE single point of the guest in the perfect crystal, in our DFT code (145 atoms): 67 s on one H200.", "RPBE single point of the perfect supercell, in our DFT code (144 atoms): 44 s on one H200.", "r²SCAN single point of the bicrystal with its guests, in our DFT code (234 atoms): 178 s on one H200.", "PBEsol single point of the bicrystal with its guests, in our DFT code (234 atoms): 86 s on one H200.", "PBEsol single points of the grains' perfect crystals, in our DFT code (2 atoms): 9 s on one H200.", "RPBE single point of the bicrystal with its guests, in our DFT code (234 atoms): 53 s on one H200.", "RPBE single points of the grains' perfect crystals, in our DFT code (2 atoms): 10 s on one H200.", "r²SCAN single point of the bicrystal, in our DFT code (232 atoms): 176 s on one H200.", "PBEsol single point of the bicrystal, in our DFT code (232 atoms): 81 s on one H200.", "RPBE single point of the bicrystal, in our DFT code (232 atoms): 50 s on one H200.", "r²SCAN transmission in our DFT code, 2 runs (349 to 350 atoms): 325 to 341 s each on one H200.", "PBEsol transmission in our DFT code, 2 runs (349 to 350 atoms): 302 to 314 s each on one H200.", "LAK transmission in our DFT code, 2 runs (349 to 350 atoms): 375 to 377 s each on one H200.", "r²SCAN relaxation of the boundary with its guests taken out again, in our DFT code (232 atoms): 17 s on one H200."]}